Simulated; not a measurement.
{"material": "amorphous Co₇₄Zr₁₉Mo₇", "nominal_atomic_percent": {"Co": 74.0, "Mo": 7.0, "Zr": 19.0}, "how_its_cells_were_made": "The learned potential PET-OMat-S 1.0 cooled 4 melts of about 100 atoms (starting temperature 1700 to 1900 K) at 13 to 15 K/ps, with its pressure corrected to DFT's, to 45% of their starting temperature, and then to 300 K in a few ps. VASP, in r²SCAN at one k-point, with collinear spin from a ferromagnetic start, then relaxed each glass's atoms and volume at 0 K. So fast a quench leaves more disorder than a real glass has, and the composition may really crystallise or unmix.", "cell": "Number 2 of 4. One cell's values scatter about the glass's.", "atoms_in_the_cell": {"Co": 74, "Mo": 7, "Zr": 19}, "structure": {"method": "A learned potential's quench, relaxed in r²SCAN by VASP.", "cubic_cell_side_angstrom": 10.995, "positions_angstrom": {"Co": [[3.59, 6.69, 9.26], [0.22, 6.15, 4.28], [7.57, 0.12, 4.58], [9.94, 10.23, 5.79], [9.22, 7.65, 6.4], [3.65, 9.1, 9.25], [8.53, 5.38, 7.37], [5.54, 7.7, 10.15], [3.19, 8.2, 7.15], [6.14, 0.68, 10.86], [1.52, 1.51, 9.71], [10.48, 6.94, 8.53], [6.5, 6.03, 3.86], [4.61, 5.59, 0.11], [2.59, 1.57, 5.2], [0.77, 0.76, 0.82], [3.95, 6.26, 2.73], [7.85, 4.1, 3.5], [10.92, 0.99, 7.72], [2.22, 1.79, 7.56], [1.72, 6.01, 8.05], [7.27, 4.76, 0.68], [4.85, 0.13, 2.1], [3.83, 0.72, 9.4], [4.38, 4.88, 4.95], [2.27, 6.16, 5.75], [8.89, 8.57, 1.49], [8.9, 3.63, 5.66], [5.74, 1.88, 8.8], [2.31, 10.33, 10.73], [10.48, 1.83, 2.25], [7.3, 2.94, 7.39], [1.35, 10.87, 6.16], [2.34, 3.99, 6.69], [9.49, 3.04, 7.94], [1.21, 5.93, 1.9], [10.18, 9.46, 7.97], [0.32, 2.73, 6.14], [6.61, 4.6, 5.78], [9.88, 8.01, 4.22], [10.95, 10.71, 9.77], [8.95, 3.29, 1.45], [4.53, 8.91, 3.1], [6.84, 2.37, 4.94], [10.76, 7.08, 0.26], [3.17, 9.52, 5.15], [9.64, 8.82, 10.22], [1.77, 10.33, 8.38], [7.85, 9.67, 6.61], [0.81, 9.48, 4.39], [4.77, 9.75, 0.32], [0.22, 1.14, 4.48], [7.21, 9.32, 10.8], [1.74, 2.07, 2.8], [6.88, 9.99, 2.07], [3.04, 4.34, 1.25], [1.34, 8.21, 9.41], [0.71, 3.5, 8.6], [9.0, 1.32, 6.13], [0.29, 8.07, 2.44], [5.34, 3.27, 10.82], [4.14, 5.6, 7.2], [8.72, 5.88, 4.94], [5.27, 7.69, 7.84], [6.8, 6.81, 6.36], [1.39, 5.75, 10.33], [8.05, 6.88, 10.96], [0.37, 9.44, 0.71], [4.02, 2.1, 3.43], [10.4, 3.95, 3.77], [5.61, 9.29, 6.11], [10.21, 2.12, 10.05], [6.48, 0.68, 6.68], [8.93, 2.0, 3.85]], "Mo": [[10.88, 5.11, 6.52], [3.91, 10.92, 7.03], [4.62, 7.29, 5.07], [5.04, 0.17, 4.5], [2.27, 7.52, 3.79], [7.69, 2.7, 10.32], [5.85, 10.11, 8.78]], "Zr": [[3.47, 1.74, 0.77], [0.68, 3.61, 0.74], [9.29, 6.0, 2.24], [0.77, 8.1, 6.5], [6.1, 7.33, 1.63], [3.23, 3.85, 9.33], [2.33, 10.51, 2.74], [2.86, 7.73, 0.75], [7.87, 7.88, 8.59], [5.29, 4.18, 2.51], [9.81, 10.4, 3.11], [4.66, 2.72, 6.42], [9.52, 4.96, 9.82], [8.39, 0.39, 8.59], [8.92, 0.3, 0.52], [6.85, 1.7, 2.27], [6.26, 5.04, 8.89], [7.39, 8.49, 4.21], [2.1, 4.23, 3.98]]}}, "density": {"method": "The volume that VASP's r²SCAN gave after the learned potential's quench.", "known_error": "Against 31 measured amorphous metals it was 3% high on average, and its root-mean-square error in a change was 9%.", "g_per_cm3": 8.45}}